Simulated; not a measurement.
{"formula": "Y5Si3", "space_group": "I4/mcm", "property": "magnetic moments under pressure", "method": {"name": "r²SCAN, from cells of slightly less and more volume with the shape and atoms relaxed, at 0 K", "program": "dft", "known_error": "In our tests of r²SCAN on three strongly magnetic metals, the net moment's fall with pressure was within 12% of the measured one in two of them, but three times too small in YFe₂, and in 29 crystals whose d ln m/d ln V was 1 or more, another meta-GGA found no magnetic order in half, and typically differed by a factor of two in the rest."}, "caution": "Some of these results are doubtful; see the notes after them.", "values": {"log_moment_slope_with_log_volume": null, "hydrostatic_bulk_modulus_GPa": 66.7}, "structure": {"cell": {"a": 7.552, "c": 13.634}, "sites": [["Y", "4c", 0, 0, 0], ["Y", "16l", 0.1711, 0.6711, 0.1442], ["Si", "4a", 0, 0, 0.25], ["Si", "8h", 0.375, 0.875, 0]], "relaxed_in": "r²SCAN", "starting_structure": "a calculated one from the Alexandria database"}, "ground_state": {"method": "r²SCAN", "program": "dft", "energy_above_hull_meV_per_atom": 62, "magnetic_order": "ferromagnetic"}, "notes_on_the_results": {"notes": ["With 2% less and more volume (steps of 0.02 in ln V), and the shape and atoms relaxed, in the same magnetic order, the pressure changes by +1.40 and −1.26 GPa, which is a bulk modulus of 66.7 GPa. Each 1% of volume changes a by 0.33% and c by 0.34%.", "The integral of the spin density's size, which is 0.18 μB per atom, changes by −1.39% when squeezed and by +3.40% when stretched. Those make no single slope, as where the spin state changes. The squeezed side alone gives a d ln m/d ln V of 0.69 and the stretched side 1.70, and neither counts as a result.", "Its elastic constants didn't settle whether the structure is mechanically stable, and these results are for it with its symmetry kept.", "The remaining notes are on the crystal's structure and ground state.", "The crystal lies 62 meV per atom above another structure of this formula, one from the Materials Project in space group P6_3/mcm.", "DFT often gives a metal weak moments that the real one lacks, so this one's may not be real."]}, "run_times": {"this_property": ["r²SCAN relaxation in a fixed cell, 7 runs (16 atoms, 245 k-points, spin-polarised): from 50 s (1 step) to 74 s (4 steps) on 16 vCPUs, summing to 7.2 min."]}}